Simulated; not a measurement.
{"formula": "Nb3FeRu2", "space_group": "Cmmm", "property": "electric field gradients and quadrupole couplings", "method": {"name": "r²SCAN", "program": "dft", "known_error": "In our tests on 74 crystals, none a known magnet or with a U, 83 quadrupole couplings lay typically 10% from the measured ones, but small ones can be far off, and in four salts with nearly degenerate d orbitals Fe's Mössbauer splittings were mostly 1.6 to 3 times too large."}, "notes": ["The gradients are for atoms at rest. Vzz is the tensor's principal value of largest size. A coupling is the size of eQVzz/h, for the isotope's tabulated quadrupole moment Q (Stone, IAEA, INDC(NDS)-0833, 2021). A site's number counts its element's sites in the structure's order.", "The gradients are those of the magnetic state, whose order, uneven filling of the orbitals or slight distortion can give a site a gradient or an asymmetry that the structure's symmetry forbids. Where it makes a site's atoms differ, the largest is given. An NQR line leaves out the hyperfine field of that order, which would split it.", "The remaining notes are on the crystal's structure and ground state.", "r²SCAN puts the magnetic metals Cr, Fe and Co too low in energy beside many of their compounds, so one that has been made can seem unstable, most of all where that element is among its competing phases.", "r²SCAN can give a metal moments that are too large, or that the real one lacks, and can choose the wrong order."], "caution": "Some of these results are doubtful; see the notes after them.", "values": {"sites": {"Nb1": {"Vzz_1e21_V_per_m2": -1.11, "asymmetry": 0.14, "Vzz_axis": "along c", "isotope": "93Nb", "quadrupole_coupling_size_MHz": 8.57, "highest_NQR_line_MHz": 1.43}, "Nb2": {"Vzz_1e21_V_per_m2": -0.76, "asymmetry": 0.88, "Vzz_axis": "at 56° to its shortest bond (to Fe)", "isotope": "93Nb", "quadrupole_coupling_size_MHz": 5.88, "highest_NQR_line_MHz": 0.915}, "Fe": {"Vzz_1e21_V_per_m2": 1.23, "asymmetry": 0.08}, "Ru1": {"Vzz_1e21_V_per_m2": 5.56, "asymmetry": 0.1, "isotope": "101Ru", "quadrupole_coupling_size_MHz": 61.9, "highest_NQR_line_MHz": 18.5}, "Ru2": {"Vzz_1e21_V_per_m2": 2.7, "asymmetry": 0.52, "isotope": "101Ru", "quadrupole_coupling_size_MHz": 30.0, "highest_NQR_line_MHz": 8.59}, "Ru3": {"Vzz_1e21_V_per_m2": -2.87, "asymmetry": 0.25, "isotope": "101Ru", "quadrupole_coupling_size_MHz": 31.9, "highest_NQR_line_MHz": 9.45}}}, "structure": {"cell": {"a": 4.411, "b": 13.293, "c": 6.327}, "sites": [["Nb", "4k", 0, 0, 0.2468], ["Nb", "8n", 0, 0.3299, 0.2409], ["Fe", "4i", 0, 0.1634, 0], ["Ru", "2b", 0.5, 0, 0], ["Ru", "2c", 0.5, 0, 0.5], ["Ru", "4j", 0, 0.1651, 0.5]], "relaxed_in": "r²SCAN", "starting_structure": "a calculated one from the Alexandria database"}, "ground_state": {"method": "r²SCAN", "program": "dft", "energy_above_hull_meV_per_atom": 55, "magnetic_order": "antiferromagnetic", "kind_of_order_is_decided_in_this_method": false}, "notes_on_the_results": {"notes": ["At Nb1, a coarser mesh of k-points changes the gradient by 9%.", "At Nb2, a coarser mesh of k-points changes the gradient by 12%.", "By Löwdin's projections, Nb1's d orbitals hold 4.21 electrons, and dxy + dx²−y² − (dxz + dyz)/2 − dz² is −0.02, with z along the axis of Vzz; Nb2's d orbitals hold 4.26 electrons, and dxy + dx²−y² − (dxz + dyz)/2 − dz² is +0.06, with z along the axis of Vzz. These counts move charge from anions to cations, so they compare only between sites with like neighbours, and to about 0.03 electron. A positive imbalance makes Vzz more positive, but uneven p orbitals, which aren't counted, often outweigh it.", "At Fe, Ru1, Ru2 and Ru3, a coarser mesh of k-points may change the gradient by up to a quarter, or by 0.04 × 10²¹ V/m² where it is small.", "Where the asymmetry is near 1, Vzz's sign and axis say little.", "The remaining notes are on the crystal's structure and ground state.", "The magnetic order is undecided, since the lowest states are too close to rank with confidence."]}, "run_times": {"this_property": ["r²SCAN single point with electric field gradients, 2 runs (24 atoms, spin-polarised): 1.9 min (240 k-points) and 4.0 min (576 k-points) on 16 vCPUs (Intel Xeon).", "r²SCAN single point (24 atoms, 270 k-points, spin-polarised): 3.3 min on 16 vCPUs (Intel Xeon).", "Together these used 2.4 vCPU-hours."]}}